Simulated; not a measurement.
{"formula": "CaInIrO6", "space_group": "P-31c", "property": "vacancy", "of": {"defect": "Ir vacancy", "charge": 0}, "method": {"name": "r²SCAN supercell, relaxed in a fixed cell", "program": "dft", "known_error": "In 25 pure metals the vacancy's energy was 0.3 eV from the measured one on average and up to 1.1 eV off; no alloy or metallic compound was checked, and of magnetic compounds only two oxides, whose O vacancies were 0.3 and 0.9 eV too high."}, "notes": ["It is in a ferromagnetic supercell of 54 atoms that repeats every 9.3 Å.", "In the compound the chemical potential of Ir is at most its element's, and wherever it is lower, the vacancy costs less by as much.", "The values leave out spin–orbit coupling.", "The remaining notes are on the crystal's structure and ground state.", "Without a U, r²SCAN can turn an insulating oxide or halide with moments into a metal.", "The magnetic orders were compared without spin–orbit coupling, which is strong on Ir, and can change which is lowest.", "r²SCAN can give a metal moments that are too large, or that the real one lacks, and can choose the wrong order."], "caution": "The crystal's structure or ground state is in some doubt; see the notes after the results.", "values": {"formation_energy_with_its_atom_put_in_its_element_eV": 4.92, "the_same_with_no_atom_moved_eV": 12.49, "element_as": "fcc Ir (space group Fm-3m)", "change_of_net_moment_muB": 3.1}, "structure": {"cell": {"a": 5.391, "c": 9.562}, "sites": [["Ca", "2b", 0, 0, 0], ["In", "2c", "1/3", "2/3", 0.25], ["Ir", "2d", "2/3", "1/3", 0.25], ["O", "12i", 0.0361, 0.3825, 0.638]], "relaxed_in": "r²SCAN", "starting_structure": "a calculated one from the Alexandria database"}, "ground_state": {"method": "r²SCAN", "program": "dft", "energy_above_hull_meV_per_atom": 120, "magnetic_order": "ferromagnetic"}, "notes_on_the_results": {"notes": ["Relaxing moves the nearest atoms: 6 O by 0.09 Å inwards. That counts only the distance from the site, and the whole move is up to 0.79 Å. The distances that shorten by 0.4 Å or more, to under 3.6 Å, are 3 O–O from 2.72 to 1.32 Å, 6 Ca–O from 3.98 to 3.41 Å, 6 In–O from 3.70 to 3.09 Å and 6 O–O from 3.42 to 2.90 Å.", "A learned potential (PET-OMat) gave DFT its first guess, and found no other low minimum by pushing the atoms around this vacancy. Also relaxed: the same site from the undistorted crystal, 6.46 eV higher (its largest move is O's 0.34 Å). That comparison is only on the relaxation's coarser k-points.", "The remaining notes are on the crystal's structure and ground state.", "The Ir ions lie on a symmetry axis and, by a rough count from the net moment, may have their d level partly filled. Uniform strains that split it led to no clearly lower state, but no run started from a Jahn–Teller distortion that alternates from ion to ion. So r²SCAN could have missed a gap that needs such a distortion, or an order of the orbitals or charges."]}, "run_times": {"this_property": ["The learned potential PET-OMat, relaxations of a supercell with a vacancy (53 atoms, 1 defect position): 56 s on 16 vCPUs (AMD EPYC).", "r²SCAN relaxation in a fixed cell, 3 runs (3×3×3 k-mesh, spin-polarised): from 42 s (54 atoms, 6 steps) to 81 s (53 atoms, 10 steps) on 16 vCPUs, summing to 3.2 min.", "r²SCAN single point, 3 runs (spin-polarised): from 32 s (53 atoms, 3×3×3 k-mesh) to 2.0 min (53 atoms, 180 k-points) on 16 vCPUs (AMD EPYC), summing to 3.9 min.", "r²SCAN single point (18 atoms, 81 k-points, spin-polarised): 14 s on 4 vCPUs (AMD EPYC).", "Together these used 2.1 vCPU-hours.", "Its runs, timed or not, include those on the perfect crystal, but not any shared ones behind its element's energy."]}}